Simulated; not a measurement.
{"formula": "ZrSe1.5S1.5", "space_group": "P2_1/m", "property": "random alloy", "of": {"alloy": "Zr(Se1-xSx)3", "x": 0.5}, "method": {"name": "r²SCAN+rVV10 on a special quasirandom cell of 96 atoms, at 0 K and without the entropy of mixing; the gap is HSE06's without spin–orbit coupling, self-consistent on one k-point, plus what a dense mesh adds in the end members, and with degenerate band edges averaged", "program": "The DFT code, and icet 4.0 for the arrangement", "known_error": "In our tests on 150 semiconductors to which it gave 1 to 4 eV, HSE06 missed the measured gap by 0.3 eV on average, and was up to about 1 eV too narrow in ionic ones; in 15 alloys, mostly of tetrahedral semiconductors, its bowing was 0.2 eV off on average."}, "notes": ["The distances are means over each shared site's 1 or 4 nearest atoms.", "Se is spread evenly over 3 kinds of site, though real atoms may prefer one.", "Coordinates of k are in the reciprocal axes of the conventional cell."], "structure": {"cell": {"a": 5.289, "b": 3.698, "c": 9.327, "beta": 97.43}, "sites": [["Zr", "2e", 0.215, 0.25, 0.3455], [{"Se": 0.5, "S": 0.5}, "2e", 0.0355, 0.25, 0.8255], [{"Se": 0.5, "S": 0.5}, "2e", 0.6196, 0.25, 0.8297], [{"Se": 0.5, "S": 0.5}, "2e", 0.7374, 0.25, 0.4462]], "relaxed_in": "r²SCAN+rVV10", "starting_structure": "one between the relaxed ZrSe3 and ZrS3, both begun in the structure of ZrSe3, which is a measured one from the Crystallography Open Database"}, "values": {"band_gap_eV": 1.6, "band_gap_with_spin_orbit_eV": 1.57, "gap_type": "indirect", "valence_top_at": "near k = (0.1, 0, −0.01)", "conduction_bottom_at": "zone-boundary point k = (0, 0, 0.5)", "least_direct_gap_eV": 1.69, "gaps_to_the_conduction_edge_at_other_points_eV": {"zone-boundary point k = (0.5, 0, 0)": 1.65, "zone-boundary point k = (0.5, 0, −0.5)": 1.71}, "bowing_at_this_x_eV": 0.27, "end_members_gaps_in_this_structure_eV": {"ZrSe3": 1.04, "ZrS3": 2.04}, "mixing_energy_meV_per_atom": 10.3, "interaction_parameter_eV_per_shared_site": 0.055, "formation_energy_eV_per_atom": -1.331, "density_g_per_cm3": 4.73, "volume_Å3_per_atom": 22.61, "volume_above_vegards_law_percent": 0.7, "mean_nearest_neighbour_distances_Å": {"Zr–Se": 2.77, "Zr–S": 2.7, "Se–Se": 2.34, "Se–S": 2.22, "S–S": 2.07}}, "ground_state": {"method": "r²SCAN+rVV10", "program": "dft", "energy_above_hull_meV_per_atom": 29}, "notes_on_the_results": {"notes": ["The gap with spin–orbit coupling is HSE06's, less the 0.03 eV that the coupling takes from r²SCAN+rVV10's gap in this cell.", "The bowing is of the gap from near k = (0.1, 0, −0.01) to zone-boundary point k = (0, 0, 0.5), which is 1.30 eV in ZrSe3 and 2.04 in ZrS3.", "Among measured and predicted phases the hull is of ZrSeS2 (P2_1/m) and ZrSe2S (P2_1/m), and lies 19 meV per atom below the end members in this structure, from which the mixing energy is taken.", "The structure is the supercell's average, in ZrSe3's symmetry, and the atoms lie up to 0.18 Å from its sites. A learned potential took the relaxation's first steps, and DFT finished it.", "The formation energy is relative to ω-Zr (lower in r²SCAN+rVV10 than its usual form), orthorhombic S₈ and trigonal Se.", "Another structure of this formula, one from the Materials Project in space group Pm, lies 21 meV per atom above the crystal."]}, "run_times": {"this_property": ["r²SCAN+rVV10 single point, 2 runs (8 atoms): 15 s (48 k-points, spin-polarised) and 30 s (256 k-points) on 4 vCPUs (Intel Xeon).", "r²SCAN+rVV10 relaxation, 2 runs (8 atoms): 8 s (210 k-points, 4 steps) and 18 s (96 k-points, 8 steps) on 16 vCPUs.", "r²SCAN+rVV10 single point with band energies (8 atoms, 120 k-points, bands at 191 k-points): 10 s on 16 vCPUs (Intel Xeon).", "r²SCAN+rVV10 single point with band energies, 3 runs (8 atoms, 120 k-points): from 14 s (bands at 11 k-points) to 23 s (bands at 29 k-points) on 4 vCPUs (Intel Xeon), summing to 54 s.", "The learned potential PET-MAD, first guess at the structure, which DFT may not use (8 atoms): 13 s on 4 vCPUs (Intel Xeon).", "r²SCAN+rVV10 single point, 4 runs (8 atoms): from 15 s to 24 s (both of those: 96 k-points) on 4 vCPUs (Intel Xeon), summing to 81 s.", "r²SCAN+rVV10 relaxation, 3 runs (8 atoms): from 11 s (60 k-points, 4 steps) to 20 s (60 k-points, 8 steps) on 4 vCPUs (Intel Xeon), summing to 47 s.", "r²SCAN+rVV10 relaxation, 2 runs: 5 s (8 atoms, 210 k-points, 3 steps) and 5.0 min (96 atoms, 2×2×2 k-mesh, 6 steps) on 16 vCPUs.", "r²SCAN+rVV10 single point with band energies, 2 runs: 3 s (8 atoms, 60 k-points, bands at 125 k-points) and 40 s (96 atoms, 1 k-point, bands at 4 k-points) on 16 vCPUs.", "r²SCAN+rVV10 single point with band energies, 4 runs (8 atoms): from 7 s (60 k-points, bands at 10 k-points) to 14 s (60 k-points, bands at 38 k-points) on 4 vCPUs (Intel Xeon), summing to 41 s.", "The learned potential PET-MAD, relaxations of the shaken end members, with the choice of their supercell (96 atoms): 33 s on 4 vCPUs (Intel Xeon).", "HSE06 single point with band energies, 4 runs (8 atoms, bands at 4 k-points): from 10 s (96 k-points) to 54 s (80 k-points) on 16 vCPUs, summing to 98 s.", "icet and the learned potential PET-MAD, search for a special quasirandom structure, and its relaxation to start DFT from (96 atoms): 77 s on 4 vCPUs (AMD EPYC).", "r²SCAN+rVV10+SOC single point with band energies, 2 runs (8 atoms, 12 k-points, bands at 4 k-points): 17 to 27 s each on 4 vCPUs (Intel Xeon).", "r²SCAN+rVV10+SOC single point with band energies (96 atoms, 1 k-point, bands at 2 k-points): 3.2 min on 16 vCPUs (Intel Xeon).", "HSE06 single point with unfolded bands (96 atoms, 1 k-point, bands at 4 k-points): 44 min on 32 vCPUs (Intel Xeon).", "Together these used 27 vCPU-hours.", "Its runs, timed or not, include those on its pure end members."]}}